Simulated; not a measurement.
{"formula": "C10H10N4O2S2", "space_group": "P-1", "property": "orbital make-up of the electronic states", "method": {"name": "r²SCAN+rVV10, with Löwdin's projections of the states", "program": "our DFT code", "known_error": "In our tests on 61 crystals, our DFT code and VASP agreed within 0.05 eV on a centre and 1 point on a share nine times in ten, but another choice of orbitals often changes a share by 10 to 60% of itself, and typically moves a centre by 0.1 eV, or by 0.3 for an early metal's d and 0.7 for a metal's p."}, "notes": ["Our DFT code projects the states on free atoms' orbitals, made orthogonal by Löwdin's method, and our own script averages over energy, so counts and shares are approximate.", "A shell's centre is the mean energy of the middle 80% of its filled states, over all its element's atoms, and its marks are the means around their 10% and 90% points. Its count includes its share of the bonds, so a formally empty shell has one too.", "Energies are from the valence-band top, and states are counted down to −12 eV. A shell may have gaps between its marks, so its centre is a mean and needn't be a level. Weight in a distant band can pull a mark far out, and the centre too.", "The shares of the highest filled and the lowest empty state are means over any states that are degenerate with them. Those within 0.3 eV can differ, since a flatter band nearby can outweigh that state.", "The rest of the states lies in shells that aren't named, such as most elements' outer s, or in no orbital, as between the atoms.", "The remaining notes are on the crystal's structure and ground state.", "In a crystal of molecules, the gap in r²SCAN+rVV10 was typically 35 to 45% narrower than by G₀W₀ in our tests."], "caution": "Some of these results are doubtful; see the notes after them.", "structure": {"cell": {"a": 6.908, "b": 8.23, "c": 10.885, "alpha": 74.77, "beta": 80.57, "gamma": 86.23}, "sites": [["C", "2i", 0.1366, 0.1625, 0.3547], ["C", "2i", 0.1568, 0.0129, 0.1762], ["C", "2i", 0.1731, 0.8389, 0.2043], ["C", "2i", 0.2105, 0.1163, 0.0516], ["C", "2i", 0.2447, 0.7622, 0.1061], ["C", "2i", 0.2479, 0.4155, 0.8597], ["C", "2i", 0.2777, 0.0364, 0.9537], ["C", "2i", 0.2936, 0.8618, 0.9812], ["C", "2i", 0.2927, 0.431, 0.4809], ["C", "2i", 0.363, 0.2496, 0.5028], ["H", "2i", 0.1295, 0.7655, 0.3022], ["H", "2i", 0.1098, 0.5728, 0.5579], ["H", "2i", 0.1461, 0.3697, 0.8106], ["H", "2i", 0.2599, 0.6262, 0.1271], ["H", "2i", 0.2292, 0.5517, 0.8427], ["H", "2i", 0.2718, 0.1668, 0.5828], ["H", "2i", 0.3193, 0.1099, 0.8556], ["H", "2i", 0.3468, 0.8035, 0.9033], ["H", "2i", 0.399, 0.3852, 0.8241], ["H", "2i", 0.5138, 0.242, 0.5226], ["O", "2i", 0.1553, 0.4533, 0.5761], ["O", "2i", 0.3559, 0.543, 0.3889], ["N", "2i", 0.0148, 0.7809, 0.5739], ["N", "2i", 0.064, 0.0885, 0.2755], ["N", "2i", 0.1351, 0.9005, 0.7003], ["N", "2i", 0.1782, 0.8238, 0.611], ["S", "2i", 0.1876, 0.3345, 0.0309], ["S", "2i", 0.3834, 0.1721, 0.3604]], "relaxed_in": "r²SCAN+rVV10", "starting_structure": "a measured one from the Crystallography Open Database"}, "values": {"filled_shells": {"C 2p": {"electrons_per_atom": 2.7, "centre_eV": -5.42, "lower_mark_eV": -9.4, "upper_mark_eV": -1.9}, "H 1s": {"electrons_per_atom": 0.6, "centre_eV": -6.13, "lower_mark_eV": -10.3, "upper_mark_eV": -3.5}, "O 2p": {"electrons_per_atom": 4.6, "centre_eV": -4.79, "lower_mark_eV": -8.9, "upper_mark_eV": -1.8}, "N 2p": {"electrons_per_atom": 2.8, "centre_eV": -5.01, "lower_mark_eV": -9.8, "upper_mark_eV": -2.5}, "S 3p": {"electrons_per_atom": 3.8, "centre_eV": -3.34, "lower_mark_eV": -7.1, "upper_mark_eV": -0.4}}, "shares_within_0.3_eV_of_the_valence_band_top_percent": {"S 3p": 57, "C 2p": 38, "H 1s": 3, "N 2p": 1, "the rest": 1}, "shares_within_0.3_eV_of_the_conduction_band_bottom_percent": {"N 2p": 71, "C 2p": 17, "S 3p": 3, "O 2p": 1, "H 1s": 1, "the rest": 6}, "shares_of_the_highest_filled_state_percent": {"S 3p": 60, "C 2p": 35, "H 1s": 3, "N 2p": 1, "the rest": 1}, "shares_of_the_lowest_empty_state_percent": {"N 2p": 67, "C 2p": 18, "O 2p": 3, "S 3p": 2, "H 1s": 2, "the rest": 7}}, "ground_state": {"method": "r²SCAN+rVV10", "program": "our DFT code", "energy_above_hull_meV_per_atom": 277, "magnetic_order": "none"}, "notes_on_the_results": {"notes": ["What a shell has below the lowest energy that is counted, as in the 2s bands of N, O and F, is left out, so its count can be short. That limit may run through a band here, so the marks and centres of H 1s may depend on it.", "The remaining notes are on the crystal's structure and ground state.", "Its volume ends 6% smaller than in the measured structure from which it began. The calculation leaves out thermal and zero-point expansion."]}, "run_times": {"this_property": ["Our DFT code, r²SCAN+rVV10 single point with density of states (56 atoms, 48 k-points, 336-point k-mesh for the density of states): 1.8 min on 16 vCPUs (AMD EPYC)."]}}